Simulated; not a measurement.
{"formula": "Ba2SrCaAg", "space_group": "P4/mmm", "property": "electric field gradients and quadrupole couplings", "method": {"name": "r²SCAN", "program": "dft", "known_error": "In our tests on 74 crystals, 83 quadrupole couplings of various elements lay typically 10% from the measured ones, and within 25% four times in five, though small ones can be far off."}, "notes": ["The gradients are for atoms at rest. Vzz is the tensor's principal value of largest size. A coupling is the size of eQVzz/h, for the isotope's tabulated quadrupole moment Q (Stone, IAEA, INDC(NDS)-0833, 2021)."], "caution": "Some of these results are doubtful; see the notes after them.", "values": {"sites": {"Ba": {"Vzz_1e21_V_per_m2": -6.36, "asymmetry": 0.21, "Vzz_axis": "at right angles to c (towards a neighbouring Ag)", "isotope": "137Ba", "quadrupole_coupling_size_MHz": 36.3, "highest_NQR_line_MHz": 18.3}, "Sr": {"Vzz_1e21_V_per_m2": -0.28, "asymmetry": 0.0, "isotope": "87Sr", "quadrupole_coupling_size_MHz": 2.06, "highest_NQR_line_MHz": 0.343}, "Ca": {"Vzz_1e21_V_per_m2": -3.45, "asymmetry": 0.0, "isotope": "43Ca", "quadrupole_coupling_size_MHz": 3.4, "highest_NQR_line_MHz": 0.729}, "Ag": {"Vzz_1e21_V_per_m2": -5.91, "asymmetry": 0.0}}}, "structure": {"cell": {"a": 6.53, "c": 6.067}, "sites": [["Ba", "2e", 0, 0.5, 0.5], ["Sr", "1a", 0, 0, 0], ["Ca", "1c", 0.5, 0.5, 0], ["Ag", "1d", 0.5, 0.5, 0.5]], "relaxed_in": "r²SCAN", "starting_structure": "a calculated one from the Alexandria database"}, "ground_state": {"method": "r²SCAN", "program": "dft", "energy_above_hull_meV_per_atom": 78, "magnetic_order": "none"}, "notes_on_the_results": {"notes": ["At Sr, Ca and Ag, a coarser mesh of k-points may change the gradient by up to a quarter, or by 0.04 × 10²¹ V/m² where it is small."]}, "run_times": {"this_property": ["r²SCAN single point with electric field gradients, 2 runs (5 atoms): 37 s (686 k-points) and 59 s (1,458 k-points) on 4 vCPUs (Intel Xeon)."]}}